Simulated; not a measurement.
{"reaction": "[VOF₂(HF)(H₂O)₂]⁺ + HF ⇌ [VOF₂(HF)₂(H₂O)]⁺ + H₂O", "what": "Exchange of hydroxide, oxide or water for HF, to give V(V) with 4 × fluoride, at a net charge of +1", "ligand": {"name": "fluoride", "as_a_neutral_molecule": "HF", "SMILES_without_its_movable_protons,_and_with_its_donors_numbered": "[F-:1]"}, "about": "An equilibrium in water at 25 °C and infinite dilution, of the sort that decides what wet etches, cleans and polishes dissolve and keep in solution. A complex here has one central atom, and is given in its lowest form found, with whatever number of bound waters that has. Ions and ligands are crossed to fill series, so many of these species would really precipitate, polymerise or react further, or form too slowly to be seen, and none of that is considered.", "series": ["Exchange of hydroxide, oxide or water for HF, to give M(V) with 4 × fluoride, at a net charge of +1", "Exchange of hydroxide, oxide or water for L, with a charge of 0, to give V(V) with 4 × L, at a net charge of +1", "Exchange of hydroxide, oxide or water for HF, to give V(V) with n × fluoride, at a net charge of +1", "Exchange of hydroxide, oxide or water for HF, to give V(V) with 4 × fluoride, at a net charge of q"], "method": {"solvent": "There are two models of the water, both inside a continuum. The fuller one gives each solute 12 explicit outer waters, beyond any that are bound to its centre. The other has no outer waters. The continuum has no hydrogen bonds, and hydrates small or highly charged ions too weakly, so without outer waters a reaction that neutralises charge is often too favourable by many powers of ten.", "structures": "The learned potential OrbMol-v2, with a cheap continuum and corrections from DFT, searched the number of bound waters, the donors, the protons' places, the shape and the conformation. The lowest forms were then relaxed in B3LYP-D4 by PySCF, in C-PCM water with SMD's radii, with def2-SVP on H to F, def2-TZVP on heavier atoms (less the main groups' f functions), and diffuse functions on N, chalcogens and halogens. They were ranked by their free energy in ωB97M-V, the main method, less 8 kJ/mol for each bound water, which is our estimate of its gain from outer waters. The lowest was given outer waters, as were any close second and any likely form with one or two more bound waters, which may last only among outer ones. The lowest of those was then taken, by that method and the potential's vibrations, or by DFT's own where those were in doubt. It's used in every method. The model with no outer waters uses the form from which that cluster was begun, which needn't be its own lowest. Except under its clusters, a species is described below as it is with no outer waters.", "outer_waters": "The learned potential searched about 250 arrangements of the outer waters on that form, and B3LYP-D4 relaxed the whole of the likeliest cluster in which the solute keeps its protons and ligands. Its vibrations are from one-sided differences of DFT's forces, less the potential's estimate of their anharmonic error. A solute X has the chemical potential of X(H₂O)₁₂, less that of (H₂O)₁₂ at a twelfth of the liquid's concentration. One minimum so stands for the liquid's many arrangements. Bound waters may come off as it relaxes, which leaves more than 12 outer ones, and those further ones are subtracted at water's own chemical potential. The solute's conformation isn't searched again among the waters, so it may keep an inner hydrogen bond that they would really open. A free ligand, or an ion with only water's ligands, usually has the mean of two or three independent searches. Any CCSD(T) value with outer waters is ωB97M-V's, plus what CCSD(T) changes in the reaction without them, in which each proton is for this counted as H₃O⁺ less H₂O. There is none if a species has another form among the waters.", "free_energies": "All methods share the terms for nuclear motion: a rigid rotor with B3LYP-D4's unscaled harmonic vibrations, from differences of its forces, with Grimme's free-rotor entropy for modes under about 100 cm⁻¹. Small imaginary wavenumbers, which waters' nearly free turns often give, count as real. The terms include the spin's multiplicity and the symmetry number, which for a complex and its clusters is that of its donors on the nearest ideal polyhedron, halved if it's chiral and its ligand isn't. A linear complex has the whole molecule's, if that is larger. Other forms, conformers and orbital degeneracy aren't counted. Solutes are at 1 mol/L, and water is the pure liquid.", "stand_ins": "So it searched again, with a closed-shell element standing in for the centre, for the outer waters of [VOF₂(HF)(H₂O)₂]⁺, and for the outer waters of [VOF₂(HF)₂(H₂O)]⁺. DFT relaxed both results with the real element, and the second was taken if it was clearly lower or a new form.", "energies": "Final energies are single points by PySCF, in the def2-TZVPD basis with density fitting, in SMD's continuum of water at 25 °C, with SMD18's radii for Br and I and at least 2 Å for each metal. Elements past Kr have def2's scalar-relativistic core potentials, and there is no other relativity, no spin–orbit coupling and no counterpoise correction. The second continuum is C-PCM, with 1.2 times the van der Waals radii (1.32 Å for H, and at least 2.4 Å for metals) and no surface tensions. The values in a vacuum are on the same structures. There most ions with two or more negative charges don't bind their last electrons, which only the basis holds in. CCSD(T) is a composite estimate of its basis limit in a vacuum, with ωB97M-V's solvation energy added: Hartree–Fock in quadruple zeta, MP2's correlation extrapolated from triple and quadruple zeta (both by PySCF), and Psi4's DLPNO-CCSD(T) less its local MP2 in triple zeta, with its normal cut-offs, but for a tight one on pairs and looser ones on triples. The bases are jun-cc-pV(n+d)Z for H, B to F and Al to Cl, cc-pwCVnZ for the d block, and aug-cc-pwCVnZ less its highest diffuse shell for the heavier p block, with core potentials from Cu on. The d block's outer cores and the heavier p block's d shells are correlated, and other cores are frozen. On 14 small reactions of ours, the local approximation was 0.014 eV (0.6% of their mean size) from canonical CCSD(T) on average, and at most 0.04 eV (3%), and bound every complex a little too weakly. The local approximation can err more for a metal's oxo ions than for other species. On seven such reactions it was within 0.04 eV of canonical CCSD(T) for four, and off by 1.0, 2.2 and 2.3 powers of ten for the rest, the last being for HMnO₄'s pKa with no outer waters, which it puts at −2.0 against the canonical −4.3 (about 50% off).", "water": "With outer waters, a water molecule's chemical potential is the step from (H₂O)₁₂ to (H₂O)₁₃, by the means of about 16 searches of each. Without them, it's that of one molecule in the continuum, at 55.34 mol/L.", "properties": "Charges, spins and Wiberg's bond orders are of ωB97M-V's orbitals in SMD, in intrinsic atomic orbitals that are built on the free atoms' Hartree–Fock orbitals. The frontier levels are that calculation's too, where the lowest empty one is often a diffuse state, and the dipole is about the centre of mass.", "tests": "Of 464 species that were searched again with twice the starts, 13 came out over 14 kJ/mol lower with outer waters, which is 2.5 powers of ten in a constant, and 13 as much higher. The largest fall was 25 kJ/mol. Of 925 searches of outer waters on ions that had several, 1 ended over 25 kJ/mol above their middle one, or the lower of two. Such a stray is left out, but wouldn't be noticed in a complex with a ligand, which nearly always has only one. In 189 reactions with no outer waters, ωB97M-V/def2-QZVPPD was 2.9 kJ/mol from the main method on average (4.2% of their free energies' mean size). In 189 reactions with no outer waters, ωB97M-V by Psi4 was 0.9 kJ/mol from the main method on average (1.3% of their free energies' mean size).", "runs": "The runs below include those on rival forms, whose warnings needn't apply to the forms that are used."}, "no_value_with_outer_waters": "No cluster of [VOF₂(HF)(H₂O)₂]⁺ lasted in DFT: in 4 attempts, a hydroxide or hydronium ion split off; in 1 attempt, a ligand came off the centre. No cluster of [VOF₂(HF)₂(H₂O)]⁺ lasted in DFT: in 5 attempts, a hydroxide or hydronium ion split off.", "results": [{"model": "with no outer waters", "equation": "[VOF₂(HF)(H₂O)₂]⁺ + HF ⇌ [VOF₂(HF)₂(H₂O)]⁺ + H₂O", "known_error": "We found too few measured constants of this sort to check it. As a rough guide, this is the check of our binding constants. Against 553 binding constants that were measured, or follow from measured constants, ωB97M-V's values with no outer waters were 9.3 powers of ten off on average (185% of their mean size), with a mean error of +9.3.", "log₁₀ K of exchange": {"ωB97M-V": -10.7, "PBE0-D3(BJ)": -11.2, "r²SCAN-D4": -10.5, "LC-ωPBE-D3(BJ)": -11.1, "CCSD(T)": -10.9}, "agreement": "The 5 methods agree in sign, and span 0.7, or 7% of ωB97M-V's value. They share the structures and the model of the water, whose errors aren't in that spread.", "in_another_continuum": {"ωB97M-V in C-PCM": -11.0}}], "free_energy's_parts_kJ_per_mol": {"ωB97M-V energy in a vacuum": 43.0, "ωB97M-V SMD solvation": 20.0, "B3LYP-D4 nuclear motion, with spin and symmetry": -1.7, "total with no outer waters": 61.2}, "species": [{"species": "[VOF₂(HF)(H₂O)₂]⁺", "spin": "singlet", "coordination_number": 6, "shape": "distorted octahedral", "opposite_each_other": ["F and H₂O", "F and H₂O", "HF and O"], "bonds_to_the_centre": [{"donor": "F", "B3LYP-D4_lengths_Å": [1.747, 1.753], "ωB97M-V_bond_orders": [0.82, 0.81]}, {"donor": "HF", "B3LYP-D4_lengths_Å": [2.504], "ωB97M-V_bond_orders": [0.07]}, {"donor": "O", "B3LYP-D4_lengths_Å": [1.546], "ωB97M-V_bond_orders": [2.23]}, {"donor": "H₂O", "B3LYP-D4_lengths_Å": [2.007, 2.046], "ωB97M-V_bond_orders": [0.41, 0.35]}], "ωB97M-V_charges_e": {"V": 1.61, "F, on average": -0.44, "HF": 0.05, "H₂O, on average": 0.25, "O": -0.28}, "most_positive_proton": {"on": "F", "ωB97M-V_charge_e": 0.521, "B3LYP-D4_bond_length_Å": 0.941}, "ωB97M-V_levels_eV": {"highest filled": -13.14, "lowest empty": -2.193}, "ωB97M-V_dipole_D": 14.0, "ωB97M-V_SMD_solvation_energy_kJ_per_mol": -386.9, "CCSD_T1_diagnostic": 0.0284, "B3LYP-D4_zero_point_energy_kJ_per_mol": 182.7, "symmetry_number": 1, "searched": {"relaxations by the learned potential": 352, "constitutions ranked by DFT": 20, "forms that DFT began to relax": 7}}, {"species": "HF", "spin": "singlet", "most_positive_proton": {"on": "F", "ωB97M-V_charge_e": 0.511, "B3LYP-D4_bond_length_Å": 0.936}, "ωB97M-V_most_negative_donor's_charge_e": -0.51, "ωB97M-V_levels_eV": {"highest filled": -14.327, "lowest empty": 2.126}, "ωB97M-V_dipole_D": 2.17, "ωB97M-V_SMD_solvation_energy_kJ_per_mol": -17.9, "CCSD_T1_diagnostic": 0.01, "B3LYP-D4_zero_point_energy_kJ_per_mol": 23.4, "symmetry_number": 1, "searched": {"relaxations by the learned potential": 88, "constitutions ranked by DFT": 1, "forms that DFT began to relax": 1}, "its_clusters_with_outer_waters": [{"hydrogen_bonds_given_to_the_outer_waters": 1, "hydrogen_bonds_taken_from_them": 2, "ωB97M-V_charge_on_them_e": 0.17, "ωB97M-V_chemical_potential_less_that_with_no_outer_waters_kJ_per_mol": -12.1}, {"hydrogen_bonds_given_to_the_outer_waters": 1, "hydrogen_bonds_taken_from_them": 1, "ωB97M-V_charge_on_them_e": 0.16, "ωB97M-V_chemical_potential_less_that_with_no_outer_waters_kJ_per_mol": -9.1}, {"hydrogen_bonds_given_to_the_outer_waters": 1, "hydrogen_bonds_taken_from_them": 2, "ωB97M-V_charge_on_them_e": 0.17, "ωB97M-V_chemical_potential_less_that_with_no_outer_waters_kJ_per_mol": -8.6}]}, {"species": "[VOF₂(HF)₂(H₂O)]⁺", "spin": "singlet", "coordination_number": 6, "shape": "distorted octahedral", "opposite_each_other": ["F and HF", "HF and O"], "bonds_to_the_centre": [{"donor": "F", "B3LYP-D4_lengths_Å": [1.729, 1.742], "ωB97M-V_bond_orders": [0.88, 0.83]}, {"donor": "HF", "B3LYP-D4_lengths_Å": [2.228, 2.387], "ωB97M-V_bond_orders": [0.17, 0.09]}, {"donor": "O", "B3LYP-D4_lengths_Å": [1.542], "ωB97M-V_bond_orders": [2.27]}, {"donor": "H₂O", "B3LYP-D4_lengths_Å": [1.959], "ωB97M-V_bond_orders": [0.46]}], "ωB97M-V_charges_e": {"V": 1.61, "F, on average": -0.41, "HF, on average": 0.08, "O": -0.25, "H₂O": 0.3}, "most_positive_proton": {"on": "F", "ωB97M-V_charge_e": 0.534, "B3LYP-D4_bond_length_Å": 0.947}, "ωB97M-V_levels_eV": {"highest filled": -13.799, "lowest empty": -2.323}, "ωB97M-V_dipole_D": 11.91, "ωB97M-V_SMD_solvation_energy_kJ_per_mol": -354.0, "CCSD_T1_diagnostic": 0.0283, "B3LYP-D4_zero_point_energy_kJ_per_mol": 145.6, "symmetry_number": 0.5, "searched": {"relaxations by the learned potential": 352, "constitutions ranked by DFT": 20, "forms that DFT began to relax": 11}, "B3LYP-D4_harmonic_wavenumbers_cm⁻¹": "44i 92 113 125 161 178 190 205 211 232 243 256 283 319 331 466 501 607 689 711 721 1132 1550 3669 3751 3752 3804", "B3LYP-D4_atoms_Å": "V 0.000 0.000 0.000; F 1.313 -0.459 1.048; F 1.844 0.392 -1.465; F 0.771 1.958 0.732; F -0.159 -1.441 -0.942; O -1.243 -0.004 0.913; O -0.711 1.212 -1.365; H 2.655 0.729 -1.120; H 0.345 2.747 0.428; H -1.559 1.683 -1.261; H -0.194 1.618 -2.088"}], "run_times": ["a search by a learned potential (OrbMol-v2, with a cheap continuum), with single points by B3LYP-D4 in C-PCM water in PySCF, 4 runs (2 to 15 atoms): 18 to 185 s each on 8 vCPUs (AMD EPYC).", "relaxation of the likeliest forms by B3LYP-D4 in C-PCM water, in PySCF, 3 runs (14 to 17 atoms): 206 to 229 s each on 8 vCPUs (AMD EPYC).", "a search by a learned potential (OrbMol-v2, with a cheap continuum), with single points and forces by B3LYP-D4 in C-PCM water in PySCF, 2 runs (15 to 17 atoms): 163 to 274 s each on 8 vCPUs (AMD EPYC, Intel Xeon).", "relaxation of the likeliest forms by B3LYP-D4 in C-PCM water, in PySCF, 2 runs (2 to 3 atoms): 16 to 17 s each on 4 vCPUs (AMD EPYC).", "vibrations by B3LYP-D4 in C-PCM water, in PySCF, 4 runs (2 to 12 atoms): 5 to 320 s each on 4 vCPUs (AMD EPYC, Intel Xeon).", "def2-TZVPD single points in PySCF, in four functionals in SMD water, and in ωB97M-V also in C-PCM and a vacuum, 7 runs (2 to 12 atoms): 9 to 358 s each on 4 vCPUs (AMD EPYC, Intel Xeon).", "a search for forms with more bound waters by a learned potential (OrbMol-v2, with a cheap continuum), with single points by B3LYP-D4 in C-PCM water in PySCF, 2 runs (14 to 15 atoms): 35 to 36 s each on 8 vCPUs (AMD EPYC, Intel Xeon).", "a search of outer waters by a learned potential (OrbMol-v2, with a cheap continuum), 7 runs (38 to 51 atoms): 374 to 1,063 s each on 32 vCPUs (AMD EPYC, Intel Xeon).", "relaxation with outer waters by B3LYP-D4 in C-PCM water, in PySCF, 11 runs (38 to 51 atoms): 313 to 1,541 s each on 16 vCPUs (AMD EPYC, Intel Xeon).", "a search of outer waters by a learned potential (OrbMol-v2, with a cheap continuum), with a closed-shell stand-in for the centre, 4 runs (47 to 51 atoms): 1,036 to 1,452 s each on 32 vCPUs (AMD EPYC).", "vibrations with outer waters by B3LYP-D4 in C-PCM water, in PySCF, 3 runs (38 atoms): 856 to 901 s each on 32 vCPUs (AMD EPYC).", "def2-TZVPD single points in PySCF, in three functionals in SMD water, 3 runs (38 atoms): 551 to 857 s each on 8 vCPUs (AMD EPYC, Intel Xeon)."]}